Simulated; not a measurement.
{"formula": "BaCa2MgSi2O8", "space_group": "P-3", "property": "point defect", "of": {"defect": "Ba vacancy"}, "method": {"name": "HSE06 supercell at one k-point, with the atoms held where r²SCAN left them after a search in PBEsol, and corrected for its size", "program": "VASP 6.6.1, with our DFT code for the band gap and the permittivities, and pydefect 0.10.1 for the correction", "known_error": "This sort of defect wasn't checked systematically, but donors' levels deeper than 0.1 eV were 0.3 eV from measured ones on average, and anion vacancies' 0.5 eV; it binds localised holes less deeply than our study in r²SCAN, by up to 2 eV in the widest gaps."}, "notes": ["Charges from +2 to −2 were calculated, in a supercell of 112 atoms whose images lie 10.9 Å apart. There, at one mean-value k-point, away from Γ, VASP relaxed 33 defect structures with PBEsol, and then, with r²SCAN, the best at each charge that the defect held. A relaxation stops, often at its first step in the second functional, once it is predicted to gain under 4 meV more in the first or 8 meV in the second, and that gain is counted. One that runs out of steps may have up to 50 meV left. The size correction (after Kumagai and Oba) uses a static permittivity of 10.2 to 13.8 by axis.", "Only the nearest neighbours are listed, so longer bonds may be left out.", "The remaining notes are on the crystal's structure and ground state.", "The gap in r²SCAN is typically 20 to 30% too narrow, by our tests."], "caution": "Some of these results are doubtful; see the notes after them.", "values": {"host_band_gap_eV": 6.93, "stable_charges": [2, 0, -1, -2], "further_charges_may_be_stable": true, "transition_levels": [{"charges": "+2/0", "above_valence_band_eV": 0.34, "below_conduction_band_eV": 6.6}, {"charges": "0/-1", "above_valence_band_eV": 1.08, "below_conduction_band_eV": 5.85}, {"charges": "-1/-2", "above_valence_band_eV": 1.12, "below_conduction_band_eV": 5.82}]}, "structure": {"cell": {"a": 5.425, "c": 6.8}, "sites": [["Ba", "1a", 0, 0, 0], ["Ca", "2d", "1/3", "2/3", 0.3407], ["Mg", "1b", 0, 0, 0.5], ["Si", "2d", "1/3", "2/3", 0.7727], ["O", "2d", "1/3", "2/3", 0.0085], ["O", "6g", 0.1163, 0.3544, 0.6752]], "relaxed_in": "r²SCAN", "starting_structure": "a measured one from the Crystallography Open Database"}, "ground_state": {"method": "r²SCAN", "program": "our DFT code", "energy_above_hull_meV_per_atom": 0, "magnetic_order": "none"}, "notes_on_the_results": {"notes": ["VASP then ran HSE06 on four of the defect's structures and on the perfect cell, with the atoms held. Those are the states that were stable in r²SCAN or might become so, and the hybrid hasn't tested any other charge. The valence-band top is the perfect cell's highest level, moved by r²SCAN's step from its k-point to the true top, and the gap of 6.9 eV is HSE06's by our DFT code.", "As the Fermi level rises through the gap, the defect's charge goes from +2 to 0, then −1, then −2. (+2/0) lies 0.34 eV above the valence-band top and 6.60 eV below the conduction-band bottom. It takes more than one electron at once, and there the charge +1 lies at most 0.34 eV higher (which is what a free hole adds to the charge of 0), so the size of any negative U isn't known. (0/−1) lies 1.08 eV above the valence-band top and 5.85 eV below the conduction-band bottom. (−1/−2) lies 1.12 eV above the valence-band top and 5.82 eV below the conduction-band bottom.", "Counting from the valence-band top, the study from r²SCAN's energies, in the same gap, has (+2/−1) unsettled at 0.19 eV; (−1/−2) at 1.83 eV. That study's energy at a charge of −1 isn't plain r²SCAN's, whose self-interaction tends to spread a carrier. The trapped hole's energy is taken from its orbital, as calculated in the same structure without that carrier.", "At a charge of −2, its 12 nearest O (at first 2.79 to 3.13 Å away) move about 0.1 Å outwards. At a charge of −1, with one unpaired electron and 90% of the atoms' spin on two O, its 12 nearest O (at first 2.79 to 3.13 Å away) move by up to 0.3 Å outwards. At a charge of 0, its 12 nearest O (at first 2.79 to 3.13 Å away) move by up to 0.2 Å outwards and 0.3 Å inwards, and two O have formed a bond of 1.53 Å. At a charge of +2, one O atom nearby moves 1.4 Å towards the site, and then has 2 Si at 1.67 to 1.71 Å, while 4 other O atoms move 0.8 to 1.3 Å, and 4 atoms have between them formed 2 O–O bonds of 1.51 Å.", "At a charge of 0, HSE06 leaves a force of 1.0 eV/Å, net of any in the perfect cell, on an atom, so that state might gain up to some tenths of an eV by relaxing. With self-interaction taken out, the study in r²SCAN traps a hole 1.83 eV from the valence-band top, at a charge of −1. Methods can differ by half an eV or more on such a carrier, even on one structure.", "At a charge of +2 at least one starting structure didn't settle, or rearranged the whole cell, and is left out. At a charge of 0 or above, the vacancy's holes can bond the anions around it in many ways. So further starting structures brought those anions together, or moved one towards the empty site. The most promising new structures, if any, were also relaxed in r²SCAN, and count where it finds them clearly lower. A still lower one isn't ruled out.", "The charge −1 is stable by only 0.02 eV, which is within this method's error, so it may not be stable at all. In the study in r²SCAN, the last hole at a charge of +2 is bound hardly more deeply, if at all, than one that traps itself in the perfect crystal, which gains 1.03 eV with its self-interaction avoided. So it may belong or pass to the host, and that charge may not be stable. HSE06 often makes so wide a gap too narrow, by a few tenths of an eV or, in the widest, by over 2 eV, so levels may lie further from one edge or both than is given, and one just inside the true gap may be missed.", "The remaining notes are on the crystal's structure and ground state.", "Learned potentials relaxed some other structures of this formula and put them higher, and DFT didn't calculate them, so one may still be lower."]}, "run_times": {"this_property": ["Our DFT code, r²SCAN single point (14 atoms, 72 k-points): 8 s on 4 vCPUs (AMD EPYC).", "Our DFT code, HSE06 single point with band energies (14 atoms, 36 k-points, bands at 1 k-point): 34 s on 16 vCPUs (AMD EPYC).", "Our DFT code, r²SCAN single point with band energies (14 atoms, 135 k-points, bands at 4 k-points): 8 s on 4 vCPUs (AMD EPYC).", "Our DFT code, r²SCAN DFPT Γ-point phonons, permittivity and Born charges with their ground state (14 atoms, 72 k-points, further k-points of its own for the field's response): 18 s on 16 vCPUs (AMD EPYC).", "pydefect, finite-size charge corrections, 34 runs: 2 to 3 s each on 4 vCPUs, summing to 79 s.", "Its runs, timed or not, include those on the perfect crystal, and the semilocal search for the defect's structures."]}}